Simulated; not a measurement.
{"title": "Electromigration barriers: the Si vacancy on TiSi2(111)", "crystal": {"formula": "TiSi2", "structure": "C54", "space group": "Fddd (70)", "r²SCAN conventional cell's edges in Å, and its angles": [4.779, 8.228, 8.522, 90.0, 90.0, 90.0]}, "face": "A bare cut whose top atoms have shifted to the lowest form that was found within its own cell. The learned potentials PET-MAD and PET-OMat searched each of this plane's 6 cuts for such forms, and DFT relaxed their lowest few. Such a form can have a whole layer shifted, or atoms exchanged. Another cut was the lowest before that search, but in deeper slabs this form lies 0.05 J/m² (about 3% of the plane's surface energy) under it in r²SCAN. The lower one is richer in Si, so their order is that for a stoichiometric bulk's chemical potentials at 300 °C, and can reverse in a bulk that is short of Si. There was no search for a wider reconstruction. It has Si outermost. Of the 5 densest lattice planes that were compared, this had the lowest r²SCAN surface energy, as the mean of an ideal cut's two sides. Those cuts are all between whole layers. A face with only part of its top layer wasn't among them, and can be lower.", "method": "Plane-wave PAW DFT, in a periodic slab of 90 atoms, 8.6 Å thick, with its lowest layers held, about 15 Å of vacuum and a dipole correction, at the perfect crystal's lattice at 0 K, with no spin–orbit coupling or zero-point energy. The learned potential PET-MAD proposed the starting structures, and gives none of the values. Structures and vibrations are r²SCAN's, without spin, with 0.25 eV of Gaussian smearing and k-points about 0.22 Å⁻¹ apart. Energies are single points on an interpolated mesh that is twice as fine, extrapolated from 0.15 eV of smearing to none, each with a search for lower electronic and magnetic states at 0.27 Å⁻¹. PBEsol and RPBE take those structures, scaled to their own volumes of the crystal. The smooth cutoff's middle is 360 eV in r²SCAN and 360 eV in the others. The vibrations of form 2 and the saddle of hop 1 were run separately, in 10 minutes on an H100, and aren't among its listed runs.", "lab_check": "This method missed its lab check. The main method differed from 11 measured barriers of a metal's own adatom, on faces of Al, Cu, Ir, Rh and W, by 22% on average (9 too high), and gave no value for 1 more. Our limit for passing is 20%. Vacancies, formation energies and compounds' faces are unchecked.", "our_tests": "In r²SCAN, on pure metals, larger slabs moved 47 defects' easiest barriers on average by 5% of their mean size (0.29 eV at most, and 8 by over 10%), their formation energies by 10% (0.22 eV, and 22), and 39 activation energies by 4% (0.28 eV, and 7). Denser k-points moved barriers and activation energies by under 1% on average, and δD's prefactor by up to twofold. Compounds' faces weren't tested so. A search can miss a lower form or route. ", "about": "As this defect travels it carries 1 Si atom the other way. A migration barrier is the highest saddle of the lowest route found on which the defect advances without end, over the lowest form that has the same atoms, which needn't lie on that route. How much it carries depends on its number too, so the activation energy adds its formation energy, with atoms taken from or given to the bulk. That is an effective energy at 300 °C, with the chemical potentials that the bulk's single defects set at the exact composition. δD is its number per area in equilibrium, with its vibrations' entropy, times its diffusion coefficient and an atom's volume, on a terrace with no steps or thermal expansion. Neither δD nor the activation energy is given where it forms for under 0.15 eV in this slab, since a face with so cheap a defect wouldn't stay in this form. Rates are from classical harmonic transition-state theory, with the forms in equilibrium with each other, and are poor for barriers under about 0.15 eV. All methods use r²SCAN's vibrations of all the free atoms, in which any mode under 1.0 THz counts as that, but for a saddle's unstable one. Diffusion is that of a walk on the listed hops. A hop with no prefactor of its own takes that of r²SCAN's limiting one, and a form with no vibrations of its own takes the entropy of r²SCAN's lowest. The walk's count of parallel paths can be threefold off. The temperatures stand for a working chip, an accelerated test and the hottest step in making its wiring, at zero pressure. The current's force isn't calculated here. Lengths are in Å, volumes in Å³, charges in e and moments in μB. Bader charges are rough, and are left out where the program found their basins unstable. In r²SCAN the Si vacancy on (111) rests at 0 K as 2 × Si vacancy and Si adatom, which is 0.21 eV lower, and its barrier counts from there.", "search": {"about": "The potential tried hops of near atoms of either element into an empty site, and of two in a chain where one alone fell back. The defect had to stay within about 5 Å across, with at most three further misplaced atoms or empty sites, and no deeper than 1.6 Å. That width left out its displaced neighbours. It sought no saddle over 7 eV. r²SCAN screened the likely hops by single points, and refined the lowest routes by climbing-image elastic bands.", "on the potential": {"forms": 66, "elastic bands": 583}, "in r²SCAN": {"single points": 54, "relaxations": 5, "elastic bands": 7}}, "supercell": [[7.1574, 9.4709, 0.0], [-7.1147, 9.4709, 0.0], [0.0, 0.0, 24.0]], "top layers of the clean face, in r²SCAN": {"Si": {"mean Bader charge": -0.22}}, "forms, with energies over each method's lowest": [{"form": 1, "energy, eV": {"r²SCAN": 0.0, "PBEsol": 0.0, "RPBE": 0.0}, "in r²SCAN": {"parts": [{"part": "Si vacancy", "site's depth under the top": 0.0, "neighbours": {"Si": "1 at 2.28, 1 at 2.38, 1 at 2.62, 1 at 2.64", "Ti": "1 at 2.84"}, "neighbours in the perfect cell": {"Si": "1 at 2.36, 1 at 2.44, 1 at 2.55, 1 at 2.58", "Ti": "1 at 2.83"}, "neighbours' mean Bader charges": {"Si": -0.38, "Ti": 1.25}}, {"part": "Si vacancy", "site's depth under the top": 0.0, "neighbours": {"Si": "1 at 1.98, 1 at 2.37, 1 at 2.66, 1 at 2.69, 1 at 2.91", "Ti": "1 at 2.83"}, "neighbours in the perfect cell": {"Si": "1 at 2.36, 1 at 2.44, 1 at 2.55, 1 at 2.58", "Ti": "1 at 2.83"}, "neighbours' mean Bader charges": {"Si": -0.28, "Ti": 1.25}}, {"part": "Si adatom", "height over the top": -0.23, "straight beneath": "Si, 8.3 down", "neighbours": {"Si": "1 at 2.31, 1 at 2.34, 1 at 2.40", "Ti": "1 at 2.86"}, "Bader charge": 0.07}], "the parts' distances from each other": [4.89, 2.38, 2.66], "other atoms far off any site, with that distance": [["Si", 0.74]], "structure": {"elements, in order": "Si24Ti12Si41Ti12", "positions": [[0.0867, 8.6343, 6.5], [0.0201, 6.1314, 6.7788], [-2.3586, 8.0484, 7.7083], [0.0654, 4.9144, 9.2886], [1.2867, 13.3697, 6.5], [1.2201, 10.8668, 6.7788], [-1.1586, 12.7838, 7.7083], [1.2654, 9.6498, 9.2886], [-4.6707, 8.6343, 6.5], [2.4201, 15.6023, 6.7788], [0.0414, 17.5193, 7.7083], [2.4654, 14.3853, 9.2886], [-3.4707, 13.3697, 6.5], [-3.5373, 10.8668, 6.7788], [1.1987, 3.3129, 7.7083], [-3.492, 9.6498, 9.2886], [4.844, 8.6343, 6.5], [-2.3373, 15.6023, 6.7788], [2.3987, 8.0484, 7.7083], [-2.292, 14.3853, 9.2886], [-1.1133, 3.8988, 6.5], [5.9774, 10.8668, 6.7788], [3.5987, 12.7838, 7.7083], [6.0227, 9.6498, 9.2886], [-2.336, 5.5229, 8.0337], [0.0427, 7.4399, 8.9632], [-1.136, 10.2583, 8.0337], [1.2427, 12.1753, 8.9632], [0.064, 14.9938, 8.0337], [-4.7147, 7.4399, 8.9632], [-5.8934, 10.2583, 8.0337], [-3.5147, 12.1753, 8.9632], [2.4213, 5.5229, 8.0337], [4.8, 7.4399, 8.9632], [3.6213, 10.2583, 8.0337], [-1.1573, 2.7044, 8.9632], [-2.3104, 6.854, 10.2097], [-1.1666, 9.0835, 10.4939], [-0.0166, 6.2855, 11.3961], [-1.158, 7.8608, 12.9718], [-1.3057, 4.0784, 14.8164], [2.3163, 12.1171, 14.2856], [-1.1225, 11.5898, 10.1913], [0.0265, 13.8322, 10.4676], [1.1867, 10.9843, 11.4277], [0.1176, 12.5916, 12.9222], [1.1309, 9.7777, 13.9533], [3.7221, 6.7409, 15.084], [-3.7025, 7.3622, 14.2436], [0.0852, 16.3265, 10.1705], [-5.9373, 9.1032, 10.4507], [2.3971, 15.7231, 11.4313], [-5.8597, 7.8469, 12.8777], [2.332, 14.4829, 13.9442], [0.0081, 5.7481, 13.8441], [-2.3513, 12.0863, 14.3063], [1.2305, 2.1693, 10.2141], [2.398, 4.3689, 10.4903], [-3.5631, 11.0012, 11.425], [-4.6604, 12.6202, 12.917], [-3.4867, 9.7122, 13.9958], [-0.0274, 11.4829, 15.096], [-1.1378, 16.9083, 14.2662], [2.446, 6.8776, 10.1877], [3.5972, 9.1022, 10.4922], [-2.3474, 15.7304, 11.4169], [3.7072, 7.8864, 12.9057], [-2.3147, 14.4713, 13.9446], [1.1475, 16.2018, 15.0479], [0.1057, 2.3011, 14.3612], [3.6484, 11.5922, 10.2068], [-2.3516, 4.3384, 10.5387], [5.9634, 11.0036, 11.5166], [-2.4604, 3.1153, 12.9521], [5.856, 9.8299, 13.9152], [-4.6964, 11.4234, 15.0381], [1.5088, 7.4796, 14.3983], [1.2573, 8.4598, 11.7812], [-2.4432, 5.6749, 12.7305], [2.4152, 13.2055, 11.7349], [-1.2052, 10.3839, 12.6951], [-3.5329, 8.4672, 11.733], [-0.0071, 15.14, 12.6625], [-2.3098, 13.1909, 11.7563], [-5.8861, 10.3616, 12.6318], [6.0333, 8.451, 11.7375], [2.4156, 5.6845, 12.6713], [0.0419, 3.7605, 11.965], [3.5273, 10.4057, 12.7147]]}}}, {"form": 2, "energy, eV": {"r²SCAN": 0.21, "PBEsol": 0.05, "RPBE": 0.16}, "in r²SCAN": {"parts": [{"part": "Si vacancy", "site's depth under the top": 0.0}], "its vibrations' entropy over form 1's, in k": 2.5, "its share of these defects at 300 °C": 0.16}}, {"form": 3, "energy, eV": {"r²SCAN": 0.74, "PBEsol": 0.64, "RPBE": 0.68}, "in r²SCAN": {"parts": [{"part": "Si vacancy", "site's depth under the top": 0.0}], "other atoms far off any site, with that distance": [["Si", 1.77], ["Si", 1.1]]}}, {"form": 4, "energy, eV": {"r²SCAN": 0.81, "PBEsol": 0.7, "RPBE": 0.71}, "in r²SCAN": {"parts": [{"part": "Si vacancy", "site's depth under the top": 0.0}, {"part": "Si vacancy", "site's depth under the top": 0.0}, {"part": "Si adatom", "height over the top": -0.46, "straight beneath": "no atom", "neighbours": {"Si": "1 at 2.34, 1 at 2.42, 1 at 2.46, 1 at 2.65", "Ti": "1 at 2.65, 1 at 2.96"}}], "dumbbell": "Si and Si share Si's site, 2.42 Å apart.", "the parts' distances from each other": [4.76, 3.51, 3.43], "other atoms far off any site, with that distance": [["Si", 1.2], ["Si", 1.07]]}}], "hops, with energies likewise": [{"hop": 1, "from form": 2, "to form": 1, "moves": ["Si goes 1.99 Å, from Si's site to Si's site", "Si goes 1.68 Å, from Si's site to off the sites"], "saddle, eV": {"r²SCAN": 0.76, "PBEsol": 0.79, "RPBE": 0.71}, "r²SCAN Vineyard prefactor from form 1, THz": 12.0}, {"hop": 2, "from form": 2, "to form": 1, "moves": ["Si goes 2.35 Å, from Si's site to off the sites"], "saddle, eV": {"r²SCAN": 1.06, "PBEsol": 0.87, "RPBE": 0.91}, "r²SCAN Vineyard prefactor from form 1, THz": 100.0}, {"hop": 3, "from form": 2, "to form": 4, "moves": ["Si goes 1.96 Å, from Si's site to off the sites", "Si goes 1.56 Å, from Si's site to off the sites", "Si goes 1.1 Å, from Si's site to off the sites"], "saddle, eV": {"r²SCAN": 1.05, "PBEsol": 0.93, "RPBE": 0.93}}, {"hop": 4, "from form": 2, "to form": 3, "moves": ["Si goes 1.84 Å, from Si's site to off the sites"], "saddle, eV": {"r²SCAN": 1.11, "PBEsol": 0.83, "RPBE": 0.95}}], "directions": {"along [-110]": {"note": "In r²SCAN the lowest routes run no nearer than 76° to this direction, and count by their component. To go straight that way takes a higher hop.", "the hops in one period of r²SCAN's route, each in some orientation and sense": [2, 1], "limiting hop": {"r²SCAN": 2, "PBEsol": 2, "RPBE": 2}, "migration barrier, eV": {"r²SCAN": 1.06, "PBEsol": 0.87, "RPBE": 0.91, "spread": "0.19 eV, or 20% of their mean size"}, "each method's limiting saddle over the plain Si vacancy on (111), eV": {"r²SCAN": 0.85, "PBEsol": 0.82, "RPBE": 0.75}, "activation energy, with its formation, eV": {"r²SCAN": 1.47, "PBEsol": 1.38, "RPBE": 1.33, "spread": "0.14 eV, or 10% of their mean size"}, "rates": {"r²SCAN unstable mode, i THz": 3.2, "r²SCAN Vineyard prefactor from form 1, in the fixed cell, THz": 100.0, "log10 of the passages over one such saddle each way, per second, over the number of defects in the lowest form": {"100 °C": {"r²SCAN": -0.2, "PBEsol": 2.3, "RPBE": 1.7, "spread": 2.5}, "300 °C": {"r²SCAN": 4.7, "PBEsol": 6.4, "RPBE": 6.0, "spread": 1.7}, "400 °C": {"r²SCAN": 6.1, "PBEsol": 7.5, "RPBE": 7.2, "spread": 1.4}}}, "log10 of the defect's own diffusion coefficient at 300 °C, in cm²/s": {"r²SCAN": -11.2, "PBEsol": -10.7, "RPBE": -10.1}, "log10 of δD, in cm³/s": {"100 °C": {"r²SCAN": -30.4, "PBEsol": -29.2, "RPBE": -28.4, "spread": 2.0}, "300 °C": {"r²SCAN": -23.5, "PBEsol": -22.9, "RPBE": -22.2, "spread": 1.3}, "400 °C": {"r²SCAN": -21.5, "PBEsol": -21.2, "RPBE": -20.5, "spread": 1.0}}, "limiting saddle, in r²SCAN": {"moving atoms": [{"element": "Si", "neighbours": {"Si": "1 at 2.31, 1 at 2.50, 1 at 2.65"}, "Bader charge": 0.1}], "structure": {"elements, in order": "Si24Ti12Si41Ti12", "positions": [[0.0867, 8.6343, 6.5], [0.0201, 6.1314, 6.7788], [-2.3586, 8.0484, 7.7083], [0.0654, 4.9144, 9.2886], [1.2867, 13.3697, 6.5], [1.2201, 10.8668, 6.7788], [-1.1586, 12.7838, 7.7083], [1.2654, 9.6498, 9.2886], [-4.6707, 8.6343, 6.5], [2.4201, 15.6023, 6.7788], [0.0414, 17.5193, 7.7083], [2.4654, 14.3853, 9.2886], [-3.4707, 13.3697, 6.5], [-3.5373, 10.8668, 6.7788], [1.1987, 3.3129, 7.7083], [-3.492, 9.6498, 9.2886], [4.844, 8.6343, 6.5], [-2.3373, 15.6023, 6.7788], [2.3987, 8.0484, 7.7083], [-2.292, 14.3853, 9.2886], [-1.1133, 3.8988, 6.5], [5.9774, 10.8668, 6.7788], [3.5987, 12.7838, 7.7083], [6.0227, 9.6498, 9.2886], [-2.336, 5.5229, 8.0337], [0.0427, 7.4399, 8.9632], [-1.136, 10.2583, 8.0337], [1.2427, 12.1753, 8.9632], [0.064, 14.9938, 8.0337], [-4.7147, 7.4399, 8.9632], [-5.8934, 10.2583, 8.0337], [-3.5147, 12.1753, 8.9632], [2.4213, 5.5229, 8.0337], [4.8, 7.4399, 8.9632], [3.6213, 10.2583, 8.0337], [-1.1573, 2.7044, 8.9632], [-2.3162, 6.8516, 10.199], [-1.1778, 9.0923, 10.4697], [-0.007, 6.236, 11.4478], [-1.1148, 7.871, 12.9149], [-0.0307, 5.0198, 13.9987], [2.2578, 12.1132, 14.2761], [-1.1159, 11.5906, 10.1713], [0.0227, 13.8369, 10.4655], [1.1935, 10.9886, 11.4406], [0.0957, 12.5915, 12.8981], [1.1372, 9.7821, 13.915], [3.6379, 8.0078, 14.9606], [-3.5805, 7.3519, 14.3388], [0.0853, 16.3707, 10.1993], [-5.9152, 9.1094, 10.4811], [2.398, 15.731, 11.4306], [-5.8458, 7.8855, 12.8933], [2.4324, 14.4672, 14.0059], [-1.1923, 6.7617, 15.0958], [-2.3378, 12.1515, 14.2828], [1.2501, 2.1488, 10.1923], [2.4015, 4.3776, 10.5066], [-3.5558, 10.9889, 11.4192], [-4.6133, 12.6223, 12.919], [-3.4881, 9.7212, 13.9521], [-0.0434, 11.4636, 15.0683], [-1.2108, 16.6423, 14.3319], [2.4385, 6.8649, 10.1874], [3.5775, 9.1265, 10.4748], [-2.2845, 15.6975, 11.4488], [3.5874, 7.876, 12.6525], [-2.3752, 14.5313, 13.917], [1.1674, 16.1981, 15.0033], [0.2882, 2.6866, 14.4396], [3.6405, 11.6073, 10.213], [-2.3742, 4.3523, 10.505], [5.939, 11.0074, 11.3603], [-2.408, 3.1388, 12.9363], [5.9451, 10.4101, 13.7624], [-4.5968, 11.4521, 15.0752], [1.1384, 7.3877, 14.3377], [1.2026, 8.4597, 11.7404], [-2.3942, 5.652, 12.7168], [2.4092, 13.2104, 11.737], [-1.215, 10.4094, 12.6611], [-3.5198, 8.4512, 11.7479], [0.0444, 15.1237, 12.6667], [-2.2896, 13.1713, 11.7362], [-5.8894, 10.4184, 12.6694], [6.0224, 8.4884, 11.8973], [2.3633, 5.6881, 12.7489], [0.0495, 3.709, 11.8165], [3.5189, 10.4057, 12.7722]]}}}, "across [-110]": {"note": "In r²SCAN the lowest routes run no nearer than 14° to this direction, and count by their component. To go straight that way takes a higher hop.", "the hops in one period of r²SCAN's route, each in some orientation and sense": [2, 1], "limiting hop": {"r²SCAN": 2, "PBEsol": 2, "RPBE": 2}, "energies and rates": "the same as along [-110]", "log10 of the defect's own diffusion coefficient at 300 °C, in cm²/s": {"r²SCAN": -10.0, "PBEsol": -9.5, "RPBE": -8.9}, "log10 of δD, in cm³/s": {"100 °C": {"r²SCAN": -29.2, "PBEsol": -28.1, "RPBE": -27.2, "spread": 2.0}, "300 °C": {"r²SCAN": -22.3, "PBEsol": -21.7, "RPBE": -21.0, "spread": 1.3}, "400 °C": {"r²SCAN": -20.4, "PBEsol": -20.0, "RPBE": -19.3, "spread": 1.1}}}}, "for reference, copper's vacancy on (111), calculated alike": {"migration barrier, eV": {"r²SCAN": 0.74, "PBEsol": 0.75, "RPBE": 0.63}, "activation energy, with its formation, eV": {"r²SCAN": 1.61, "PBEsol": 1.68, "RPBE": 1.35}}, "doubts": ["Some of these results are doubtful; see the notes after them."], "notes_on_the_results": {"doubts": ["The potential's search left paths untried or unsettled that might be lower.", "On the potential it also had a lower form that was too wide, deep or tangled to be followed."]}, "run_times": ["r²SCAN relaxation of the crystal, and its stresses in each functional, in the DFT code (6 atoms): 114 s on 16 vCPUs (AMD EPYC).", "r²SCAN relaxation of the clean face in the DFT code (15 atoms): 11 s on 16 vCPUs (AMD EPYC).", "r²SCAN relaxation, 3 runs (89 to 90 atoms): 44 to 101 s each on 16 vCPUs (Intel Xeon).", "r²SCAN single point, with a search for lower electronic states, in the DFT code, 9 runs (89 to 90 atoms): 341 to 719 s each on 16 vCPUs (AMD EPYC, Intel Xeon).", "PBEsol single point, with a search for lower electronic states, in the DFT code, 9 runs (89 to 90 atoms): 103 to 237 s each on 16 vCPUs (AMD EPYC, Intel Xeon).", "RPBE single point, with a search for lower electronic states, in the DFT code, 9 runs (89 to 90 atoms): 106 to 606 s each on 16 vCPUs (AMD EPYC, Intel Xeon).", "r²SCAN vibrations in the DFT code (90 atoms): 1,108 s on 16 vCPUs (AMD EPYC).", "search for forms and paths on a learned potential (89 atoms): 3,446 s on 16 vCPUs (Intel Xeon).", "r²SCAN single points on proposed structures in the DFT code, 9 runs (89 atoms): 137 to 484 s each on 16 vCPUs (Intel Xeon).", "r²SCAN climbing-image elastic band in the DFT code, 3 runs (89 atoms): 401 to 457 s each on 16 vCPUs (AMD EPYC, Intel Xeon).", "r²SCAN relaxation, 3 runs (89 atoms): 9 to 15 s each on one H100.", "r²SCAN climbing-image elastic band in the DFT code, 4 runs (89 atoms): 21 to 40 s each on one H100.", "r²SCAN vibrations, for some of the atoms, in the DFT code, 7 runs (89 atoms): 1,470 to 2,657 s each on 16 vCPUs (AMD EPYC, Intel Xeon).", "r²SCAN vibrations, for some of the atoms, in the DFT code (89 atoms): 71 s on one H100."]}